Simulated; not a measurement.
{"formula": "Au(NO2)(NO3)4", "space_group": "P2_1/c", "property": "relaxed structure and formation energy", "method": {"name": "r²SCAN+rVV10", "program": "dft", "known_error": "On crystals of molecules or chains in our tests, it missed measured formation enthalpies by 0.07 eV per atom and volumes by 3% on average. Its competing phases and elements may have used any of our builds. Put on one zero, their energies agreed within 0.13 meV per atom in nine of ten, but about one magnetic run in fifty ended in another state."}, "notes": ["The values with spin–orbit coupling rest on a further run, with no atom moved. All the others leave it out.", "The hull is built from a list of measured and predicted phases of these elements, in the same method. Most of those were relaxed by a learned potential and then loosely by DFT, which in a few left the potential's cell as it was.", "In our tests the cohesive energies of 22 transition metals missed by 0.4 eV per atom on average, and a compound carries its elements' errors in proportion.", "The cohesive energy is relative to free atoms, and not to free molecules.", "A label such as N1 counts that element's sites, in the structure's order.", "The formation energy is relative to fcc Au, N₂ molecules and O₂ molecules.", "Our list of phases has no other structure of this formula, so none was compared.", "The relaxed crystal is itself among the listed phases, one from the Materials Project.", "In a crystal of molecules, the gap in r²SCAN+rVV10 was typically 35 to 45% narrower than by G₀W₀ in our tests."], "structure": {"cell": {"a": 7.576, "b": 7.982, "c": 9.158, "beta": 118.59}, "sites": [["Au", "2a", 0, 0, 0], ["N", "2d", 0.5, 0, 0.5], ["N", "4e", 0.1372, 0.0707, 0.767], ["N", "4e", 0.3094, 0.744, 0.6426], ["O", "4e", 0.0233, 0.5447, 0.1967], ["O", "4e", 0.1758, 0.1124, 0.9223], ["O", "4e", 0.2269, 0.1562, 0.714], ["O", "4e", 0.2375, 0.6118, 0.689], ["O", "4e", 0.2477, 0.7317, 0.9946], ["O", "4e", 0.3879, 0.0983, 0.4862], ["O", "4e", 0.4333, 0.6726, 0.2562]], "relaxed_in": "r²SCAN+rVV10", "before_relaxation": {"source": "a calculated one from the Open Quantum Materials Database", "space_group": "P2_1/c", "cell": {"a": 7.435, "b": 7.795, "c": 8.996, "beta": 118.65}, "sites": [["Au", "2a", 0, 0, 0], ["N", "2d", 0.5, 0, 0.5], ["N", "4e", 0.1402, 0.0724, 0.7618], ["N", "4e", 0.3167, 0.7477, 0.6477], ["O", "4e", 0.0226, 0.5475, 0.1907], ["O", "4e", 0.1826, 0.1161, 0.9213], ["O", "4e", 0.231, 0.1612, 0.7055], ["O", "4e", 0.245, 0.6119, 0.6973], ["O", "4e", 0.2536, 0.7315, 0.9945], ["O", "4e", 0.3829, 0.1021, 0.4867], ["O", "4e", 0.4415, 0.6621, 0.263]]}}, "values": {"formation_energy_eV_per_atom": -0.24, "energy_above_hull_meV_per_atom": 0, "cohesive_energy_eV_per_atom": 3.62, "band_gap_eV": 2.38, "gap_is_direct": false, "least_direct_gap_eV": 2.42, "density_g_per_cm3": 3.35, "volume_Å3_per_atom": 12.16, "magnetic_order": "none", "formation_energy_with_spin_orbit_eV_per_atom": -0.244, "band_gap_with_spin_orbit_eV": 2.37, "least_direct_gap_with_spin_orbit_eV": 2.41, "dimensions_of_bonding": 0, "is_polar": false, "nearest_neighbours_Å": {"N–O": 1.12, "Au–O": 2.0}, "neighbours": {"Au": "4 O (2 at 2.00 and 2 at 2.01 Å) [AuO₄ square]", "N1": "2 O at 1.12 Å (180° apart)", "N2 and N3": "3 O at 1.21 to 1.35 Å", "O1, O3, O5, O6 and O7": "1 N at 1.12 to 1.22 Å", "O2 and O4": "1 N at 1.35 Å and 1 Au at 2.00 to 2.01 Å (N–O–Au 114 to 115°)"}, "lowest_mixture_of_other_formulas": [{"formula": "N2O4", "space_group": "Im-3", "share_of_atoms": 0.75, "formation_energy_eV_per_atom": -0.233, "structure_is_from": "the Materials Project"}, {"formula": "O2", "space_group": "C2/m", "share_of_atoms": 0.125, "formation_energy_eV_per_atom": -0.068, "structure_is_from": "the Materials Project"}, {"formula": "Au2O3", "space_group": "Fdd2", "share_of_atoms": 0.125, "formation_energy_eV_per_atom": -0.173, "structure_is_from": "the Materials Project"}], "energy_above_that_mixture_meV_per_atom": -36}, "measured": ["Measured: volume 13.02 Å³/atom (293 K, diffraction)."], "notes_on_the_results": {"notes": ["DFT reaches this structure both by itself and after a learned potential has taken the relaxation's first steps. No distortion of lower symmetry was looked for, except any that an order of spins or orbitals brings, so the crystal may be unstable against one.", "Through its 4 O, Au shares corners with 4 N. Through its 2 O, N1 shares no corner. Through their 3 O, N2 and N3 each share a corner with 1 Au.", "The strongest bonds, judged by their lengths, form separate AuN₄O₁₂ and NO₂ groups, and the shortest contact between those is N–O at 2.64 Å.", "No moments survive from a start with parallel spins.", "The band gap is indirect, from Γ to the zone-boundary point k = (0, 0.5, 0.5). The least direct gap lies at the zone-boundary point k = (0.5, 0, 0). Here k is in the reciprocal axes of the conventional cell."]}, "run_times": {"relaxation_and_ground_state": ["The learned potential PET-MAD, first guess at the structure, which DFT may not use (40 atoms): 13 s on 4 vCPUs (Intel Xeon).", "r²SCAN+rVV10 single point, 3 runs (40 atoms): from 13 s (16 k-points) to 84 s (3×3×3 k-mesh, spin-polarised) on 4 vCPUs (Intel Xeon), summing to 2.0 min.", "r²SCAN+rVV10 relaxation, 3 runs (40 atoms): from 3 s (80 k-points, 2 steps) to 6 s (3×3×3 k-mesh, 12 steps) on one H100 GPU, summing to 13 s.", "r²SCAN+rVV10 relaxation (40 atoms, 16 k-points, 6 steps): 39 s on 4 vCPUs (Intel Xeon 6975P-C).", "r²SCAN+rVV10 single point with band energies (40 atoms, 3×3×3 k-mesh, bands at 75 k-points): 21 s on 16 vCPUs (Intel Xeon).", "r²SCAN+rVV10 single point with band energies, 2 runs (40 atoms, 3×3×3 k-mesh): 16 s (bands at 10 k-points) and 59 s (bands at 26 k-points) on 4 vCPUs.", "r²SCAN+rVV10+SOC single point with band energies (40 atoms, 16 k-points, bands at 13 k-points): 4 s on one H100 GPU.", "Together these used 22 vCPU-minutes and 17 s of an H100."]}}